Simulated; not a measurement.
{"formula": "Hf2Ti4In2N", "space_group": "I4/mmm", "property": "magnetic moments under pressure", "method": {"name": "r²SCAN, from cells of slightly less and more volume with the shape and atoms relaxed, at 0 K", "program": "dft", "known_error": "In our tests of r²SCAN on three strongly magnetic metals, the net moment's fall with pressure was within 12% of the measured one in two of them, but three times too small in YFe₂, and in 29 crystals whose d ln m/d ln V was 1 or more, another meta-GGA found no magnetic order in half, and typically differed by a factor of two in the rest."}, "notes": ["The values leave out spin–orbit coupling.", "The remaining notes are on the crystal's structure and ground state.", "r²SCAN can give a metal moments that are too large, or that the real one lacks, and can choose the wrong order."], "caution": "The crystal's structure or ground state is in some doubt; see the notes after the results.", "structure": {"cell": {"a": 6.226, "c": 8.099}, "sites": [["Hf", "4e", 0, 0, 0.2771], ["Ti", "8h", 0.2405, 0.2405, 0], ["In", "4d", 0, 0.5, 0.25], ["N", "2a", 0, 0, 0]], "relaxed_in": "r²SCAN", "starting_structure": "a calculated one from the Alexandria database"}, "values": {"log_moment_slope_with_log_volume": 2.74, "hydrostatic_bulk_modulus_GPa": 122}, "ground_state": {"method": "r²SCAN", "program": "dft", "energy_above_hull_meV_per_atom": 54, "magnetic_order": "antiferromagnetic"}, "notes_on_the_results": {"notes": ["With 2% less and more volume (steps of 0.02 in ln V), and the shape and atoms relaxed, in the same magnetic order, the pressure changes by +2.54 and −2.34 GPa, which is a bulk modulus of 122 GPa. Each 1% of volume changes a by 0.35% and c by 0.31%.", "The integral of the spin density's size, which is 0.53 μB per atom, changes by −5.70% when squeezed and by +5.27% when stretched, so d ln m/d ln V is 2.74.", "The remaining notes are on the crystal's structure and ground state.", "In its magnetic order, a distortion strains the crystal by up to 1.1% and shifts atoms by up to 0.03 Å, which is averaged out in the structure that is given."]}, "run_times": {"this_property": ["r²SCAN relaxation in a fixed cell, 9 runs (18 atoms, 288 k-points, spin-polarised): from 49 s (1 step) to 4.0 min (4 steps) on 16 vCPUs, summing to 23 min."]}}